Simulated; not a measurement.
{"formula": "EuTiF6", "space_group": "Fm-3m", "property": "orbital make-up of the electronic states", "method": {"name": "r²SCAN, with Löwdin's projections of the states", "program": "our DFT code", "known_error": "In our tests on 61 crystals, our DFT code and VASP agreed within 0.05 eV on a centre and 1 point on a share nine times in ten, but another choice of orbitals often changes a share by 10 to 60% of itself, and typically moves a centre by 0.1 eV, or by 0.3 for an early metal's d and 0.7 for a metal's p."}, "notes": ["Our DFT code projects the states on free atoms' orbitals, made orthogonal by Löwdin's method, and our own script averages over energy, so counts and shares are approximate.", "A shell's centre is the mean energy of the middle 80% of its filled states, over all its element's atoms, and its marks are the means around their 10% and 90% points. Its count includes its share of the bonds, so a formally empty shell has one too.", "What a shell has below the lowest energy that is counted, as in the 2s bands of N, O and F, is left out, so its count can be short.", "Energies are from the valence-band top, and states are counted down to −12 eV. A shell may have gaps between its marks, so its centre is a mean and needn't be a level. Weight in a distant band can pull a mark far out, and the centre too.", "The shares of the highest filled and the lowest empty state are means over any states that are degenerate with them. Those within 0.3 eV can differ, since a flatter band nearby can outweigh that state.", "The rest of the states lies in shells that aren't named, such as most elements' outer s, or in no orbital, as between the atoms. Most metals' empty p shells aren't projected on, so their neighbours' counts and shares take in part of that weight.", "The d shell of Eu is wide enough to take in part of the neighbours' states, so its weight in the filled states can be too high.", "These states are calculated without spin–orbit coupling, which would split Eu 4f.", "The remaining notes are on the crystal's structure and ground state.", "r²SCAN can make the volume of a compound of divalent Eu 5% too small.", "r²SCAN puts europium's filled 4f states too high, so the real gap may be much wider than r²SCAN's.", "r²SCAN can choose the wrong magnetic order, or give one to a crystal that really has none."], "structure": {"cell": {"a": 8.5}, "sites": [["Eu", "4a", 0, 0, 0], ["Ti", "4b", 0.5, 0.5, 0.5], ["F", "24e", 0.2772, 0, 0]], "relaxed_in": "r²SCAN", "starting_structure": "a calculated one, made by putting other elements into a structure from the Materials Project or the Crystallography Open Database and relaxing it with the learned potential PET-OMat"}, "values": {"filled_shells": {"Eu 5d": {"electrons_per_atom": 0.6, "centre_eV": -6.94, "lower_mark_eV": -8.2, "upper_mark_eV": -5.9}, "Eu 4f": {"electrons_per_atom": 6.7, "centre_eV": -0.07, "lower_mark_eV": -0.1, "upper_mark_eV": 0.0}, "Ti 3d": {"electrons_per_atom": 1.8, "centre_eV": -7.14, "lower_mark_eV": -8.3, "upper_mark_eV": -1.5}, "F 2p": {"electrons_per_atom": 5.5, "centre_eV": -6.55, "lower_mark_eV": -7.9, "upper_mark_eV": -5.6}}, "shares_within_0.3_eV_of_the_valence_band_top_percent": {"Eu 4f": 95, "Ti 3d": 4, "F 2p": 1}, "shares_within_0.3_eV_of_the_conduction_band_bottom_percent": {"Ti 3d": 75, "F 2p": 13, "Eu 4f": 9, "Eu 5d": 2, "the rest": 2}, "shares_of_the_highest_filled_state_percent": {"Eu 4f": 98, "F 2p": 2, "the rest": 1}, "shares_of_the_lowest_empty_state_percent": {"Ti 3d": 83, "F 2p": 9, "Eu 5d": 7, "the rest": 1}, "other_spins_edge_below_the_valence_band_top_eV": 5.39, "other_spins_edge_above_the_conduction_band_bottom_eV": 0.47, "top_and_bottom_have_opposite_spins": false}, "ground_state": {"method": "r²SCAN", "program": "our DFT code", "energy_above_hull_meV_per_atom": 6, "magnetic_order": "ferromagnetic"}, "run_times": {"this_property": ["Our DFT code, r²SCAN single point with density of states (8 atoms, 6×6×6 k-mesh, 12×12×12 k-mesh for the density of states, spin-polarised): 23 s on 16 vCPUs (Intel Xeon)."]}}